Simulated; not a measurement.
{"material": "amorphous SiO₂/largely crystalline HfO₂ with an oxide layer of 50% Mo and 50% Y", "family": "dipole layers between amorphous silica and largely crystalline hafnia", "design": {"dopant": "Y", "codopant": "Mo", "share": 50}, "added_cations_1e14_per_cm2": {"Mo": 3.63, "Y": 3.63}, "method": "Learned potentials made this structure. NEP89 quenched the two films, and PET-MAD relaxed them, and then, with every mass set to 25 u, melted the middle of the stack at 5000 K, held it at 3200 K for 4.5 ps, cooled it to 1400 K in 9 ps and then to 100 K, and relaxed it. r²SCAN at 500 eV (PAW, Γ point, dipole correction) then relaxed it for up to 12 steps, towards 0.12 eV/Å. Atoms tagged 0 stayed where the potentials put them, and those tagged 2 moved as one body. The undoped stacks' and crystalline oxides' values were calculated beforehand in the DFT code, with the same PAW files. A threshold shift is the vacuum step of a blank, which is the same stack with a layer of HfO₂, less this stack's.", "check_against_measurements": "This method missed its check: for six elements, differences between mean shifts were 0.32 V off, where 0.25 was allowed and predicting no change gives 0.44. That supports a large change's direction, and not its size. The other quantities are unchecked. No measured shift was compared for Mo. Measured with Y alone, in other stacks: −0.14 V for 0.1 nm of its oxide, and −0.22 V for 0.7 nm (Zheng et al., IEEE Transactions on Electron Devices, 2022).", "limits": "There is no silicon channel, gate metal or fixed charge, and the layer was put at the interface by hand. The potentials have no explicit long-range electrostatics. PET-MAD's energies favour large dipoles more than r²SCAN's do, so it probably exaggerates differences between layers. The slab's free faces can set its gap. The melt's height is fixed by an assumed volume for each oxide, which the added thickness mostly repeats.", "note": "This is one small glass. Its step scatters from glass to glass by 0.6 to 1.2 V, depending on the layer, so only the mean of many is a prediction. A state's shares are as the DFT code divides it among the atoms, and another division would give other shares.", "zero_of_the_shifts": "The blank only adds HfO₂ to HfO₂, which should shift nothing, yet its vacuum step lies 0.26 ± 0.05 V from that of the stack with no layer, for an unknown cause. So the zero of these shifts is unsure by about that much, and those from the blank were mostly more negative than the measured ones. This layer's mean shift is negative from the blank and positive from the stack with no layer, so the calculation doesn't show which way it moves a threshold.", "threshold_shift_of_all_cells_V": {"mean": -0.226, "standard_error": 0.074, "cells": 128, "mean_from_the_stack_with_no_layer": 0.039}, "r2SCAN": {"vacuum_step_hafnia_less_silica_eV": -1.331, "slab_gap_eV": 3.182, "highest_filled_state_shares": {"O": 0.96, "Si": 0.0, "Hf": 0.03, "Y": 0.01, "Mo": 0.0}, "lowest_empty_state_shares": {"O": 0.35, "Si": 0.0, "Hf": 0.03, "Y": 0.02, "Mo": 0.59}, "threshold_shift_V": -0.189, "largest_force_left_eV_per_angstrom": 0.069, "dopants": {"Mo": {"effective_coordination_number": 4.01, "oxygen_bond_angstrom": 1.784, "share_of_its_oxygens_on_Si": 0.0, "share_of_its_oxygens_on_Hf": 0.47}, "Y": {"effective_coordination_number": 5.8, "oxygen_bond_angstrom": 2.282, "share_of_its_oxygens_on_Si": 0.14, "share_of_its_oxygens_on_Hf": 0.62}}, "Si_O_Si_bridges": 47, "oxygens_on_one_Si": 2, "O_O_bonds": 0}, "structure_from_the_learned_potentials": {"cell_angstrom": [10.5, 10.5, 30.0], "elements": "O Si O Si O O O Si O O Si Si O O Si Si O Si O Si O O O O O O Si O O Si Si O Si O O O O O O O O O Si O Si Si Si Si O O O O O O O O Si Si O O O O Si Si O O Si O O O O Si O O Hf O Hf O O O O O O O Hf Hf O Hf O O O O O O O O O O O Hf O Hf O O O Hf Hf O Hf O Hf O O O O Hf O O O O O Hf Hf Hf O Hf O Hf O O O O O Hf Hf O Hf Hf Hf O Hf O Hf O O O Y O O O Y O Mo O O O O O Y O O O O O Mo O Mo O Mo Y", "tags": "10011010111001110001011000111001110010000001100101111000100010110011111012112111111111122212211122222221211122212221212122211111222121122221112211111111111111111111111111", "positions_angstrom": [[5.92, 1.185, 12.181], [8.084, 5.656, 6.501], [2.458, 1.23, 7.697], [0.771, 1.719, 11.858], [4.095, 6.157, 9.832], [4.621, 7.228, 5.406], [2.547, 3.187, 9.704], [8.967, 0.831, 7.086], [3.966, 7.364, 12.185], [5.647, 8.233, 10.413], [3.052, 3.481, 11.218], [7.81, 8.662, 6.703], [7.625, 8.585, 8.336], [8.232, 6.706, 10.386], [3.15, 6.432, 11.131], [6.562, 9.147, 9.444], [8.011, 5.58, 8.13], [2.859, 3.557, 5.668], [8.404, 7.239, 6.174], [8.05, 6.593, 11.994], [5.014, 1.647, 7.144], [8.673, 8.016, 12.462], [10.01, 2.802, 11.933], [6.356, 9.006, 6.071], [0.539, 3.223, 7.866], [4.599, 8.04, 7.87], [6.012, 2.471, 11.2], [9.314, 4.374, 10.038], [6.481, 6.668, 12.381], [5.016, 5.669, 5.82], [3.93, 6.607, 8.296], [7.516, 9.834, 10.559], [1.238, 7.395, 9.122], [2.731, 4.994, 11.715], [9.648, 1.973, 6.137], [4.716, 5.544, 7.398], [0.936, 1.026, 10.35], [10.43, 6.488, 8.854], [6.643, 5.344, 5.736], [5.637, 10.237, 8.659], [2.336, 6.854, 8.054], [2.965, 3.714, 7.28], [6.07, 1.26, 8.291], [7.386, 3.25, 11.554], [5.484, 7.906, 12.008], [10.417, 3.417, 6.347], [4.815, 8.59, 6.34], [8.645, 9.421, 11.643], [9.85, 0.458, 8.38], [9.993, 9.565, 10.836], [8.245, 10.488, 12.832], [2.171, 2.498, 12.139], [1.803, 7.181, 10.634], [3.967, 4.629, 5.073], [7.546, 1.38, 7.644], [0.984, 8.976, 8.945], [6.596, 0.138, 13.206], [3.644, 0.997, 6.555], [3.87, 9.921, 6.125], [9.304, 4.615, 6.116], [4.644, 3.296, 11.374], [1.226, 3.705, 5.365], [9.044, 5.799, 9.327], [8.885, 3.869, 11.517], [8.76, 9.914, 6.298], [3.258, 1.998, 5.309], [0.214, 10.278, 9.57], [5.859, 9.198, 12.938], [6.051, 2.135, 9.624], [4.721, 3.929, 14.041], [0.481, 0.709, 13.04], [2.073, 2.758, 8.232], [8.399, 2.453, 21.302], [3.21, 9.096, 23.105], [8.185, 3.742, 19.641], [10.374, 7.915, 19.329], [1.458, 7.982, 23.39], [1.542, 7.79, 21.267], [1.343, 2.519, 21.213], [10.465, 5.16, 18.852], [3.122, 9.58, 15.07], [8.644, 5.249, 20.867], [8.287, 0.042, 20.536], [7.027, 6.977, 15.932], [3.315, 1.236, 20.808], [10.24, 6.45, 20.7], [4.95, 2.531, 21.272], [10.209, 0.069, 24.493], [8.457, 4.167, 24.919], [4.956, 4.166, 24.927], [4.464, 7.939, 16.681], [8.46, 1.361, 24.868], [1.46, 9.421, 24.917], [4.966, 7.206, 21.175], [1.033, 3.246, 17.511], [1.591, 7.413, 16.597], [10.208, 9.097, 23.104], [8.457, 9.419, 24.919], [4.958, 6.609, 24.87], [3.21, 5.316, 24.495], [10.205, 1.319, 22.909], [3.21, 0.066, 24.496], [1.455, 6.61, 24.862], [8.486, 7.738, 21.269], [1.454, 1.362, 24.866], [10.118, 1.113, 20.807], [1.481, 9.082, 19.499], [8.75, 0.385, 17.09], [6.708, 0.067, 24.496], [3.211, 3.847, 23.104], [8.456, 2.731, 23.393], [10.473, 0.005, 19.037], [6.704, 3.848, 23.106], [3.21, 1.32, 22.913], [4.959, 9.418, 24.923], [9.928, 4.367, 16.884], [6.703, 6.57, 22.914], [3.114, 5.087, 19.163], [6.706, 9.098, 23.103], [9.984, 2.516, 19.339], [10.208, 6.569, 22.909], [8.457, 7.982, 23.393], [6.707, 5.316, 24.497], [3.304, 6.518, 17.482], [2.943, 7.656, 19.143], [6.874, 6.516, 20.786], [1.4, 5.241, 21.017], [10.422, 1.429, 17.489], [1.461, 4.168, 24.919], [3.209, 6.57, 22.912], [4.962, 1.36, 24.872], [3.079, 2.435, 19.226], [8.459, 6.608, 24.863], [1.432, 3.774, 19.524], [3.072, 6.48, 20.795], [10.209, 3.845, 23.104], [4.958, 7.98, 23.394], [1.46, 2.731, 23.392], [10.209, 5.316, 24.492], [2.364, 9.958, 17.888], [6.552, 1.105, 20.818], [6.644, 9.318, 17.518], [4.957, 2.73, 23.396], [6.707, 1.322, 22.912], [10.096, 5.803, 15.421], [3.075, 4.921, 16.174], [8.572, 9.152, 18.828], [7.17, 7.299, 18.928], [3.033, 2.027, 15.339], [10.371, 8.771, 14.582], [9.664, 0.539, 14.618], [8.181, 4.202, 17.716], [4.013, 3.515, 15.507], [5.324, 3.103, 16.684], [6.73, 2.148, 19.069], [5.212, 5.9, 17.872], [9.568, 2.592, 15.956], [1.638, 0.002, 20.894], [6.653, 1.039, 16.838], [8.78, 5.22, 12.472], [6.385, 4.681, 20.094], [0.957, 0.566, 16.048], [4.896, 0.057, 20.483], [4.517, 0.585, 16.922], [10.488, 7.535, 15.809], [6.784, 0.647, 14.711], [2.904, 0.199, 16.291], [9.335, 8.026, 16.976], [6.162, 7.535, 17.262], [4.935, 3.713, 18.868]]}, "structure_after_r2SCAN": {"cell_angstrom": [10.5, 10.5, 30.0], "elements": "O Si O Si O O O Si O O Si Si O O Si Si O Si O Si O O O O O O Si O O Si Si O Si O O O O O O O O O Si O Si Si Si Si O O O O O O O O Si Si O O O O Si Si O O Si O O O O Si O O Hf O Hf O O O O O O O Hf Hf O Hf O O O O O O O O O O O Hf O Hf O O O Hf Hf O Hf O Hf O O O O Hf O O O O O Hf Hf Hf O Hf O Hf O O O O O Hf Hf O Hf Hf Hf O Hf O Hf O O O Y O O O Y O Mo O O O O O Y O O O O O Mo O Mo O Mo Y", "tags": "10011010111001110001011000111001110010000001100101111000100010110011111012112111111111122212211122222221211122212221212122211111222121122221112211111111111111111111111111", "positions_angstrom": [[5.919, 1.177, 12.244], [8.084, 5.656, 6.501], [2.458, 1.23, 7.697], [0.716, 1.675, 11.907], [4.081, 6.13, 9.826], [4.621, 7.228, 5.406], [2.526, 3.144, 9.719], [8.967, 0.831, 7.086], [3.945, 7.323, 12.171], [5.645, 8.196, 10.389], [3.018, 3.432, 11.243], [7.81, 8.662, 6.703], [7.625, 8.585, 8.336], [8.23, 6.693, 10.376], [3.128, 6.392, 11.123], [6.547, 9.136, 9.434], [8.011, 5.58, 8.13], [2.859, 3.557, 5.668], [8.404, 7.239, 6.174], [8.025, 6.564, 11.976], [5.014, 1.647, 7.144], [8.614, 7.999, 12.45], [9.965, 2.761, 11.942], [6.356, 9.006, 6.071], [0.539, 3.223, 7.866], [4.599, 8.04, 7.87], [5.989, 2.438, 11.227], [9.306, 4.357, 10.04], [6.453, 6.619, 12.35], [5.016, 5.669, 5.82], [3.93, 6.607, 8.296], [7.473, 9.846, 10.557], [1.236, 7.393, 9.12], [2.703, 4.956, 11.71], [9.648, 1.973, 6.137], [4.716, 5.544, 7.398], [0.89, 0.981, 10.404], [10.43, 6.488, 8.854], [6.643, 5.344, 5.736], [5.637, 10.237, 8.659], [2.336, 6.854, 8.054], [2.965, 3.714, 7.28], [6.07, 1.26, 8.291], [7.355, 3.243, 11.552], [5.459, 7.862, 11.981], [10.417, 3.417, 6.347], [4.815, 8.59, 6.34], [8.594, 9.4, 11.627], [9.85, 0.458, 8.38], [9.94, 9.512, 10.812], [8.202, 10.441, 12.841], [2.119, 2.462, 12.166], [1.791, 7.158, 10.628], [3.967, 4.629, 5.073], [7.546, 1.38, 7.644], [0.984, 8.976, 8.945], [6.558, 0.078, 13.24], [3.644, 0.997, 6.555], [3.87, 9.921, 6.125], [9.304, 4.615, 6.116], [4.609, 3.245, 11.398], [1.226, 3.705, 5.365], [9.049, 5.785, 9.327], [8.86, 3.844, 11.514], [8.76, 9.914, 6.298], [3.258, 1.998, 5.309], [0.188, 10.257, 9.579], [5.816, 9.154, 12.909], [6.035, 2.099, 9.648], [4.35, 3.348, 14.174], [0.426, 0.66, 13.093], [2.073, 2.758, 8.232], [8.112, 2.038, 21.432], [2.918, 8.656, 23.253], [8.027, 3.355, 19.792], [10.089, 7.418, 19.455], [1.166, 7.542, 23.538], [1.251, 7.347, 21.414], [1.082, 2.07, 21.383], [9.888, 4.568, 19.141], [2.679, 9.022, 15.196], [8.312, 4.816, 21.163], [8.025, -0.389, 20.692], [6.754, 6.587, 16.097], [3.037, 0.781, 20.955], [9.903, 5.997, 20.876], [4.652, 2.117, 21.402], [9.917, -0.371, 24.641], [8.166, 3.727, 25.067], [4.664, 3.726, 25.074], [4.166, 7.506, 16.833], [8.168, 0.921, 25.016], [1.169, 8.981, 25.065], [4.665, 6.739, 21.314], [0.688, 2.874, 17.68], [1.287, 6.946, 16.794], [9.916, 8.657, 23.252], [8.165, 8.979, 25.067], [4.666, 6.169, 25.017], [2.918, 4.876, 24.643], [9.914, 0.879, 23.056], [2.918, -0.374, 24.644], [1.163, 6.171, 25.01], [8.188, 7.318, 21.4], [1.162, 0.922, 25.013], [9.856, 0.609, 20.97], [1.195, 8.597, 19.637], [8.44, 0.058, 17.344], [6.417, -0.373, 24.643], [2.919, 3.407, 23.252], [8.165, 2.291, 23.541], [10.222, -0.492, 19.161], [6.412, 3.408, 23.254], [2.918, 0.88, 23.061], [4.667, 8.978, 25.07], [9.58, 3.881, 16.943], [6.411, 6.13, 23.061], [2.816, 4.617, 19.314], [6.414, 8.658, 23.251], [9.763, 1.993, 19.53], [9.916, 6.129, 23.057], [8.165, 7.542, 23.541], [6.415, 4.876, 24.645], [3.046, 6.052, 17.62], [2.648, 7.174, 19.281], [6.58, 6.072, 20.933], [1.085, 4.798, 21.136], [10.136, 0.983, 17.662], [1.169, 3.729, 25.067], [2.918, 6.13, 23.059], [4.67, 0.92, 25.019], [2.767, 1.965, 19.364], [8.168, 6.168, 25.011], [1.126, 3.304, 19.7], [2.77, 6.027, 20.935], [9.918, 3.405, 23.252], [4.666, 7.54, 23.542], [1.168, 2.291, 23.54], [9.917, 4.877, 24.64], [2.2, 9.509, 18.086], [6.29, 0.696, 20.952], [6.367, 8.914, 17.665], [4.666, 2.29, 23.544], [6.415, 0.882, 23.059], [9.724, 5.437, 15.607], [2.768, 4.475, 16.294], [8.286, 8.716, 18.976], [6.895, 6.864, 19.066], [2.647, 1.544, 15.562], [10.224, 8.352, 14.668], [9.631, 0.26, 14.658], [7.883, 3.486, 17.769], [3.653, 3.019, 15.668], [4.964, 2.65, 16.855], [6.44, 1.701, 19.213], [4.932, 5.475, 18.031], [9.429, 2.133, 15.959], [1.362, -0.46, 21.032], [6.423, 0.707, 16.95], [8.764, 5.202, 12.461], [6.181, 4.261, 20.16], [0.686, 0.055, 16.275], [4.634, -0.369, 20.648], [4.338, 0.028, 16.783], [10.226, 7.158, 15.938], [6.723, 0.459, 14.782], [2.65, -0.348, 16.428], [9.086, 7.776, 17.059], [5.875, 7.144, 17.42], [4.678, 3.254, 19.054]]}, "run_times": ["melt and quench of 2 cells with the learned potential PET-MAD, 64 runs (170 atoms): 2,051 to 5,493 s each on 4 vCPUs (AMD EPYC, Intel Xeon).", "r²SCAN relaxation, 128 runs (170 atoms): 131 to 1,350 s each on 16 vCPUs (AMD EPYC, Intel Xeon).", "HSE06 single point, 4 runs (170 atoms): 487 to 845 s each on 16 vCPUs (AMD EPYC, Intel Xeon)."]}